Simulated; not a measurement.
{"formula": "TiCoRuAl", "space_group": "F-43m", "property": "elastic stiffness", "method": {"name": "r²SCAN, from the stresses under strains of about 1% with the atoms relaxed, at 0 K", "program": "dft", "known_error": "In our tests of r²SCAN on semiconductors and insulators without moments, the bulk modulus was typically 6% from the measured one (167 crystals), and the shear modulus 4%, mostly too high (57)."}, "notes": ["The constants are the independent ones, in Voigt's notation.", "The first three moduli are a polycrystal's, as Hill's means of Reuss's and Voigt's bounds, and they give the sound speeds and the Debye temperature. The hydrostatic bulk modulus is a single crystal's, in the limit of zero pressure. The minimum conductivity is Cahill's estimate of what vibrations alone would carry in the same solid fully disordered, at high temperature, and isn't the crystal's.", "An elastically stable crystal can still have unstable vibrations.", "The remaining notes are on the crystal's structure and ground state.", "In an intermetallic compound, boride, carbide or silicide of a transition metal, the gap in r²SCAN can be too wide as well as too narrow."], "structure": {"cell": {"a": 5.917}, "sites": [["Ti", "4a", 0, 0, 0], ["Co", "4c", 0.25, 0.25, 0.25], ["Ru", "4d", 0.75, 0.75, 0.75], ["Al", "4b", 0.5, 0.5, 0.5]], "relaxed_in": "r²SCAN", "starting_structure": "a calculated one, made by putting other elements into a structure from the Materials Project or the Crystallography Open Database and relaxing it with the learned potential PET-OMat"}, "values": {"bulk_modulus_GPa": 216, "shear_modulus_GPa": 136, "young_modulus_GPa": 336, "poisson_ratio": 0.24, "elastically_stable": true, "elastic_constants_GPa": {"C11": 405, "C12": 122, "C44": 132}, "density_g_per_cm3": 7.53, "hydrostatic_bulk_modulus_GPa": 216, "bulk_modulus_bounds_GPa": [216, 216], "shear_modulus_bounds_GPa": [136, 136], "universal_anisotropy_index": 0.01, "bulk_over_shear_modulus": 1.59, "young_moduli_along_x_y_z_GPa": [348, 348, 348], "linear_compressibilities_along_x_y_z_per_TPa": [1.54, 1.54, 1.54], "longitudinal_sound_speed_km_per_s": 7.26, "transverse_sound_speed_km_per_s": 4.24, "mean_sound_speed_km_per_s": 4.71, "debye_temperature_K": 597, "minimum_lattice_thermal_conductivity_W_per_m_K": 1.6}, "ground_state": {"method": "r²SCAN", "program": "dft", "energy_above_hull_meV_per_atom": 0, "magnetic_order": "none"}, "run_times": {"this_property": ["r²SCAN relaxation in a fixed cell for the elastic constants, 2 runs (4 atoms, 18×18×18 k-mesh, 4 steps): 59 to 72 s each on 16 vCPUs (AMD EPYC)."]}}